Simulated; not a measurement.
{"formula": "La2Pd4Sb3As", "space_group": "P-4m2", "property": "orbital make-up of the electronic states", "method": {"name": "r²SCAN, with Löwdin's projections of the states", "program": "our DFT code", "known_error": "In our tests on 61 crystals, our DFT code and VASP agreed within 0.05 eV on a centre and 1 point on a share nine times in ten, but another choice of orbitals often changes a share by 10 to 60% of itself, and typically moves a centre by 0.1 eV, or by 0.3 for an early metal's d and 0.7 for a metal's p."}, "notes": ["Our DFT code projects the states on free atoms' orbitals, made orthogonal by Löwdin's method, and our own script averages over energy, so counts and shares are approximate.", "A shell's centre is the mean energy of the middle 80% of its filled states, over all its element's atoms, and its marks are the means around their 10% and 90% points. Its count includes its share of the bonds, so a formally empty shell has one too.", "Energies are from the Fermi level, and states are counted down to −12 eV, or −17 for La 5d, Sb 5s, Sb 5p, As 4s and As 4p. A shell may have gaps between its marks, so its centre is a mean and needn't be a level. Weight in a distant band can pull a mark far out, and the centre too.", "Densities of states are of both spins, and are converged to about 5%, except beside narrow peaks and in dips. Those at the Fermi level are averaged over about 0.1 eV, so beside a steep edge they take in its tail.", "The rest of the states lies in shells that aren't named, such as most elements' outer s, or in no orbital, as between the atoms. Most metals' empty p shells aren't projected on, so their neighbours' counts and shares take in part of that weight.", "The d shell of La is wide enough to take in part of the neighbours' states, so its weight in the filled states and at the Fermi level can be too high.", "The f shell of La is empty in the free atom, so its count is mixed in from other states, and its weight in the filled states and at the Fermi level depends much on the projection.", "These states are calculated without spin–orbit coupling, which would split Sb 5p."], "structure": {"cell": {"a": 4.645, "c": 10.288}, "sites": [["La", "2g", 0, 0.5, 0.2527], ["Pd", "1a", 0, 0, 0], ["Pd", "1b", 0.5, 0.5, 0], ["Pd", "2g", 0, 0.5, 0.6147], ["Sb", "1c", 0.5, 0.5, 0.5], ["Sb", "2g", 0, 0.5, 0.8687], ["As", "1d", 0, 0, 0.5]], "relaxed_in": "r²SCAN", "starting_structure": "a calculated one from the Alexandria database"}, "values": {"filled_shells": {"La 5d": {"electrons_per_atom": 2.1, "centre_eV": -2.53, "lower_mark_eV": null, "upper_mark_eV": -0.5}, "La 4f": {"electrons_per_atom": 0.2, "centre_eV": -1.77, "lower_mark_eV": -5.0, "upper_mark_eV": -0.2}, "Pd 4d": {"electrons_per_atom": 9.3, "centre_eV": -3.54, "lower_mark_eV": -5.1, "upper_mark_eV": -1.8}, "Sb 5s": {"electrons_per_atom": 1.5, "centre_eV": -10.01, "lower_mark_eV": -10.8, "upper_mark_eV": -4.7}, "Sb 5p": {"electrons_per_atom": 3.4, "centre_eV": -3.52, "lower_mark_eV": -5.6, "upper_mark_eV": -0.8}, "As 4s": {"electrons_per_atom": 1.7, "centre_eV": -11.19, "lower_mark_eV": -12.5, "upper_mark_eV": -3.9}, "As 4p": {"electrons_per_atom": 3.5, "centre_eV": -3.76, "lower_mark_eV": -6.2, "upper_mark_eV": -1.0}}, "states_at_the_fermi_level_per_eV_per_atom": 0.35, "mean_states_per_eV_per_atom_in_ranges_from_the_fermi_level": {"−1.5 to 0 eV": 0.56, "−0.3 to 0 eV": 0.36, "0 to 0.3 eV": 0.35, "0 to 1.5 eV": 0.41}, "shares_at_the_fermi_level_percent": {"Sb 5p": 29, "Pd 4d": 27, "La 5d": 22, "As 4p": 8, "La 4f": 6, "Sb 5s": 2, "As 4s": 1, "the rest": 5}, "states_at_the_fermi_level_per_eV_per_atom_of_its_element": {"La 5d": 0.38, "La 4f": 0.1, "Pd 4d": 0.23, "Sb 5s": 0.026, "Sb 5p": 0.34, "As 4s": 0.043, "As 4p": 0.28}}, "ground_state": {"method": "r²SCAN", "program": "our DFT code", "energy_above_hull_meV_per_atom": 15, "magnetic_order": "none"}, "notes_on_the_results": {"notes": ["Part of La 5d lies far down, among the s bands, which pull its lower mark down to −7.7 eV, so that isn't given as a value.", "Within 1.5 eV of the Fermi level the density of states, per eV and atom and averaged over about 0.1 eV, is highest (1.00) at the upper end of that range. Within 1.5 eV of the Fermi level it is lowest (0.28) at +1.00 eV."]}, "run_times": {"this_property": ["Our DFT code, r²SCAN single point with density of states (10 atoms, 256 k-points, 1,372-point k-mesh for the density of states): 41 s on 16 vCPUs (AMD EPYC)."]}}